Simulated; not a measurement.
{"formula": "Ba(ClO3)2·H2O", "space_group": "C2/c", "property": "point defect", "of": {"defect": "N on O's site", "site": ["O", "8f", 0.1153, 0.3605, 0.1191]}, "method": {"name": "HSE06 supercell at one k-point, with the atoms held where r²SCAN left them after a search in PBEsol, and corrected for its size", "program": "VASP 6.6.1, with our DFT code for the band gap and the permittivities, and pydefect 0.10.1 for the correction"}, "notes": ["Only the nearest neighbours are listed, so longer bonds may be left out.", "The remaining notes are on the crystal's structure and ground state.", "The gap in r²SCAN is typically 20 to 30% too narrow, by our tests."], "caution": "Some of these results are doubtful; see the notes after them.", "structure": {"cell": {"a": 12.572, "b": 7.858, "c": 8.922, "beta": 131.6}, "sites": [["Ba", "4e", 0, 0.1441, 0.25], ["H", "8f", 0.0419, 0.2715, 0.8651], ["Cl", "8f", 0.1953, 0.4755, 0.6928], ["O", "4e", 0, 0.8008, 0.25], ["O", "8f", 0.1153, 0.3605, 0.1191], ["O", "8f", 0.1523, 0.0174, 0.6364], ["O", "8f", 0.191, 0.4106, 0.5306]], "relaxed_in": "r²SCAN", "starting_structure": "a measured one from the Crystallography Open Database"}, "values": {"host_band_gap_eV": 7.1, "stable_charges": [1, 0, -1], "transition_levels": [{"charges": "+1/0", "above_valence_band_eV": 1.25, "below_conduction_band_eV": 5.85}, {"charges": "0/-1", "above_valence_band_eV": 2.98, "below_conduction_band_eV": 4.12}]}, "ground_state": {"method": "r²SCAN", "program": "our DFT code", "energy_above_hull_meV_per_atom": 97, "magnetic_order": "none"}, "notes_on_the_results": {"notes": ["Charges from +1 to −1 were calculated, in a supercell of 96 atoms whose images lie 11.9 Å apart. There, at one mean-value k-point, away from Γ, VASP relaxed eleven defect structures with PBEsol, and then, with r²SCAN, the best at each charge that the defect held. A relaxation stops, often at its first step in the second functional, once it is predicted to gain under 4 meV more in the first or 8 meV in the second, and that gain is counted. One that runs out of steps may have up to 50 meV left. The size correction (after Kumagai and Oba) uses a static permittivity of 6.2 to 7.9 by axis. Of three sites it is on the one that is lowest at a charge of −1, by 0.07 and 1.52 eV in PBEsol. Its other charges were started only there, and on another site its levels may differ. Of the four sites that O has, only three were calculated.", "VASP then ran HSE06 on three of the defect's structures and on the perfect cell, with the atoms held. Those are the states that were stable in r²SCAN or might become so, and the hybrid hasn't tested any other charge. The valence-band top is the perfect cell's highest level, moved by r²SCAN's step from its k-point to the true top, and the gap of 7.1 eV is HSE06's by our DFT code.", "As the Fermi level rises through the gap, the defect's charge goes from +1 to 0, then −1. (+1/0) lies 1.25 eV above the valence-band top and 5.85 eV below the conduction-band bottom. (0/−1) lies 2.98 eV above the valence-band top and 4.12 eV below the conduction-band bottom.", "Counting from the valence-band top, the study from r²SCAN's energies, in the same gap, has (+1/0) at 1.26 eV; (0/−1) at 2.90 eV.", "At a charge of −1, it has 1 Cl at 1.46 Å and 1 H at 1.73 Å, where O had 1 Cl at 1.49 Å and 1 H at 1.92 Å. At a charge of 0, with one unpaired electron and 63% of the atoms' spin on one N, it has 1 Cl at 1.48 Å, where O had 1 Cl at 1.49 Å. At a charge of +1, it has 1 Cl at 1.42 Å, where O had 1 Cl at 1.49 Å, and one O atom has moved 0.9 Å towards the defect's site.", "At a charge of +1, HSE06 leaves a force of 1.3 eV/Å, net of any in the perfect cell, on an atom, so that state might gain up to some tenths of an eV by relaxing.", "In the study in r²SCAN, the last hole at a charge of +1 is bound hardly more deeply, if at all, than one that traps itself in the perfect crystal, which gains 1.16 eV with its self-interaction avoided. So it may belong or pass to the host, and that charge may not be stable. HSE06 often makes so wide a gap too narrow, by a few tenths of an eV or, in the widest, by over 2 eV, so levels may lie further from one edge or both than is given, and one just inside the true gap may be missed."], "on_the_method": {"known_error": "Only two deep acceptors' levels were checked, which were 0.06 and 0.13 eV deeper than measured."}}, "run_times": {"this_property": ["Our DFT code, r²SCAN single point (24 atoms, 3×3×3 k-mesh): 10 s on 4 vCPUs (Intel Xeon).", "Our DFT code, HSE06 single point with band energies (24 atoms, 16 k-points, bands at 4 k-points): 65 s on 16 vCPUs (AMD EPYC).", "Our DFT code, r²SCAN single point with band energies (24 atoms, 60 k-points, bands at 4 k-points): 9 s on 16 vCPUs (Intel Xeon).", "Our DFT code, r²SCAN DFPT Γ-point phonons, permittivity and Born charges with their ground state (24 atoms, 3×3×3 k-mesh, further k-points of its own for the field's response): 28 s on 16 vCPUs (AMD EPYC).", "pydefect, finite-size charge corrections, 12 runs: 2 to 3 s each on 4 vCPUs, summing to 25 s.", "Its runs, timed or not, include those on the perfect crystal, and the semilocal search for the defect's structures."]}}